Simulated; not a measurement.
{"formula": "RbTlFe2Br8", "space_group": "P-1", "property": "effective masses", "method": {"name": "r²SCAN+U+rVV10 without spin–orbit coupling or phonons, as the bare bands' conductivity masses, averaged over each edge's carriers at 300 K", "program": "The DFT code and BoltzTraP2 26.3.1"}, "notes": ["A carrier's mass is the harmonic mean over directions.", "The distance to the next band is the least at one k-point, among the states within 0.1 eV of the edge.", "Spin–orbit coupling on its heavy atoms can change the masses markedly.", "The moments are held in their order, which a real crystal may have lost at 300 K. Another order, even of nearly the same energy, can halve or double a heavy mass.", "Values are capped at 50 mₑ. A heavier mass is only rough, and the interpolation's noise can make it far too light.", "These masses can depend strongly on the U, and with the same U two codes differed by a quarter in one of our tests. Real carriers in such a crystal may hop as small polarons, which are left out.", "The remaining notes are on the crystal's structure and ground state.", "In our tests on five chlorides and bromides, the gap in r²SCAN with a U was up to 1.5 eV too narrow.", "r²SCAN+U+rVV10 can choose the wrong magnetic order, or give one to a crystal that really has none."], "caution": "Some of these results are doubtful; see the notes after them.", "values": {"electron_mass_mₑ": 9.6, "electron_masses_by_direction_mₑ": {"along a": 3.5, "at 3° from the normal to the ab plane": 42, "at 2° from the normal to the ac plane": "over 50"}, "electron_density_of_states_mass_mₑ": 9.1, "effective_density_of_conduction_states_at_300_K_per_cm3": 6.8e+20, "distance_to_the_next_conduction_band_of_its_spin_eV": 0.0, "hole_mass_mₑ": 4.0, "hole_masses_by_direction_mₑ": {"at 7° from [11−1]": 2.6, "at 17° from [1−10]": 3.3, "at 22° from [111]": 18}, "hole_density_of_states_mass_mₑ": 5.3, "effective_density_of_valence_states_at_300_K_per_cm3": 3e+20, "distance_to_the_next_valence_band_of_its_spin_eV": 0.01}, "structure": {"cell": {"a": 6.22, "b": 6.567, "c": 11.11, "alpha": 89.44, "beta": 88.86, "gamma": 71.12}, "sites": [["Rb", "1a", 0, 0, 0], ["Tl", "1b", 0, 0, 0.5], ["Fe", "2i", 0.4781, 0.4177, 0.2554], ["Br", "2i", 0.1305, 0.6293, 0.7437], ["Br", "2i", 0.2724, 0.7891, 0.2543], ["Br", "2i", 0.3998, 0.2631, 0.4355], ["Br", "2i", 0.4111, 0.2618, 0.0759]], "relaxed_in": "r²SCAN+U+rVV10 (U = 2.5 eV on Fe)", "starting_structure": "a calculated one from the Alexandria database"}, "ground_state": {"method": "r²SCAN+U+rVV10", "program": "dft", "energy_above_hull_meV_per_atom": 37, "magnetic_order": "antiferromagnetic"}, "notes_on_the_results": {"notes": ["Electrons: 3.49 mₑ along a, 41.6 at 3° from the normal to the ab plane and 500 at 2° from the normal to the ac plane, with a harmonic mean of 9.61. Their density-of-states mass, with all bands and valleys, is 9.05 mₑ. At the edge's own wavevector, the next band of its spin lies 0.03 eV higher. Among the states within 0.1 eV of the edge, that vertical distance falls to zero.", "The magnetic cell is twice as large as the crystal's primitive cell. That folds the bands, so the next band can be the same one, brought from another wavevector.", "The remaining notes are on the crystal's structure and ground state.", "The crystal's relaxation began in space group C2/m with 12 atoms in the primitive cell, and didn't keep that symmetry."], "on_the_method": {"known_error": "We have no test on magnets or on bands as narrow as its electrons' and holes', whose masses depend strongly on the functional and the U, and whose real carriers often hop as small polarons."}}, "run_times": {"this_property": ["r²SCAN+U+rVV10 single point with band energies, 6 runs (24 atoms, 64 k-points, spin-polarised): from 56 s (bands at 2 k-points) to 6.2 min (bands at 320 k-points) on 16 vCPUs, summing to 17 min.", "BoltzTraP2, band interpolation and Boltzmann transport (24 atoms, 42 bands, 556 irreducible k-points): 8 s on 4 vCPUs (AMD EPYC).", "Together these used 4.7 vCPU-hours."]}}